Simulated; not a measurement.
{"formula": "Ta2AlB", "space_group": "P6_3/mmc", "property": "optical response and colour of a metal", "method": {"name": "r²SCAN", "program": "dft", "known_error": "In our tests on 21 metals, its reflectance near 633 nm missed the measured one by 4 percentage points in the median, but by 19 to 28 in copper, TiN and AuAl₂, and in an earlier test by 38 in VN."}, "notes": ["The spectrum is that of independent particles, without local fields or spin–orbit coupling. The free electrons' damping isn't calculated, but taken as 0.1 eV. The transitions between bands are smeared by 0.1 eV, and their lifetimes, which would smooth peaks and dips, are left out.", "A reflectance is a flat surface's at normal incidence, and the colour is that of its mirror reflection in daylight. They and ε are means over polarisations. The film is free-standing and has that mean ε, and the sunlight is AM1.5G. The sphere is far smaller than the wavelength, and a value for a range is a mean over photon energy. The dip is the lowest clear local minimum from 390 to 750 nm, and its place is only rough.", "The lowest plasmon is taken as the first energy at which ε₁ rises through zero with an ε₂ under 2, or under 5 if that zero is sharp. The strongest peak of energy loss can lie far higher. Over 8 eV ε₁ often grazes zero, so the plasmon can be many eV wide, and another zero could have counted. Its energy hasn't been tested against measurement."], "values": {"unscreened_plasma_energy_of_free_electrons_eV": 4.24, "polarisation_of_plasmon_and_onset": "none, as they are those of the mean ε", "lowest_plasmon_eV": 20.6, "interband_onset_eV": null, "reflectance_percent": {"450 nm": 39, "550 nm": 44, "633 nm": 46, "650 nm": 47}, "permittivity_at_633_nm": {"ε1": 4.1, "ε2": 16}, "dip_in_reflectance": {"wavelength_nm": 450, "reflectance_percent": 39}, "interband_ε2": {"0.5 eV": 24, "0.75 eV": 21, "1 eV": 24, "1.25 eV": 26, "1.5 eV": 21, "2 eV": 15, "3 eV": 13, "5 eV": 11}, "colour_CIELAB": {"L*": 72, "a*": 0, "b*": 5, "C*": 5}, "sunlight_absorbed_by_an_opaque_piece_percent": 49, "daylight_through_a_10_nm_film_percent": 31, "width_of_hyperbolic_range_eV": 0.0, "absorption_of_a_small_sphere_in_water_um2_per_um3": {"400 to 700 nm": 13, "700 to 1350 nm": 5.7}, "mean_interband_ε2_from_800_to_2500_nm": 23}, "structure": {"cell": {"a": 3.161, "c": 13.885}, "sites": [["Ta", "4f", "1/3", "2/3", 0.591], ["Al", "2c", "1/3", "2/3", 0.25], ["B", "2a", 0, 0, 0]], "relaxed_in": "r²SCAN", "starting_structure": "a calculated one from the Open Quantum Materials Database"}, "ground_state": {"method": "r²SCAN", "program": "dft", "energy_above_hull_meV_per_atom": 90, "magnetic_order": "none"}, "notes_on_the_results": {"notes": ["The free electrons' plasma energy is 4.24 eV (4.3 across c and 4.2 along c). The mean ε₁ first rises through zero at 0.84 eV, but with an ε₂ of 25 that is too damped to count as a plasmon. The lowest zero that is sharp, or has little loss, is the plasmon at 20.60 eV.", "Up to 8 eV, the mean ε₂ of the transitions between bands has local peaks of 26 at 1.2 eV and 19 at 3.7 eV. It is already over 1 at 0.3 eV, the lowest energy that is looked at, so no onset is given. A clear window, in which it stays under 1 just above the plasmon, is looked for only where the plasmon lies under 5 eV.", "At 633 nm, depending on the polarisation, it reflects 47% across c and 43% along c, a contrast of 4 points.", "The absorption of a small sphere of it in water has no strong, clear peak between 0.5 and 5 eV, but rises to 46 μm² per μm³ by 5 eV. The sphere's plasmon needs ε₁ near −3.5 and a small ε₂.", "From 5.39 eV to 6.52 eV, ε₁ is negative for one polarisation and positive for another, and that is the widest of several such stretches. But to count as hyperbolic it has to be larger in size than ε₂ in both, and no such range is 0.05 eV wide. Within that stretch it comes nearest at 6.08 eV, where ε is −1.6 + 10i across c and 1.5 + 9.9i along c."]}, "run_times": {"this_property": ["r²SCAN single point with independent-particle optics (8 atoms, 784 k-points, 92 bands, k·p interpolation between the k-points): 43 s on 4 vCPUs (AMD EPYC)."]}}